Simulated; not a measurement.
{"formula": "TaNiTe5", "space_group": "Cmcm", "property": "plasma frequency and Fermi velocity", "method": {"name": "r²SCAN+rVV10", "program": "The DFT code and BoltzTraP2 26.3.1", "known_error": "In our tests on 28 metals, its plasma frequencies missed the measured ones by 13% in the median and were mostly too high, most of all in the magnets Fe and FeSn, at 1.7 and 2.6 times the measured."}, "notes": ["BoltzTraP2 interpolated the bands from 700 irreducible k-points. The sums over the Fermi surface are at 300 K, without spin–orbit coupling. The plasma frequency is Drude's, unscreened. All electrons are taken to have one mean free path λ, which isn't calculated. Correlations that make electrons heavier are left out."], "values": {"plasma_frequency_eV": 2.98, "rms_fermi_velocity_1e5_m_per_s": 6.13, "resistivity_times_mean_free_path_1e-16_ohm_m2": 36.5, "lowest_plasma_frequency_eV": 1.36, "highest_plasma_frequency_eV": 4.13, "resistivity_times_mean_free_path_along_best_axis_1e-16_ohm_m2": 20.9, "resistivity_times_mean_free_path_along_worst_axis_1e-16_ohm_m2": 119}, "measured": ["Measured: plasma energy 2.6 eV (single crystal, along c, Drude-Lorentz fit to polarized infrared reflectance).", "Measured: plasma energy 3.97 eV (single crystal, along a, Drude-Lorentz fit to polarized infrared reflectance)."], "structure": {"cell": {"a": 3.682, "b": 13.438, "c": 15.102}, "sites": [["Ni", "4a", 0, 0, 0], ["Ta", "4c", 0, 0.4884, 0.25], ["Te", "4c", 0, 0.8298, 0.25], ["Te", "8f", 0, 0.0993, 0.1446], ["Te", "8f", 0, 0.3957, 0.0741]], "relaxed_in": "r²SCAN+rVV10", "starting_structure": "a calculated one from the Materials Project"}, "ground_state": {"method": "r²SCAN+rVV10", "program": "dft", "energy_above_hull_meV_per_atom": 0, "magnetic_order": "none"}, "notes_on_the_results": {"notes": ["The plasma frequency is 4.13 eV along a, 2.78 along c and 1.36 along b, with a root mean square of 2.98. On their own k-mesh, these sums have 0.24 states per eV and atom at the Fermi level.", "The resistivity times λ is 20.9 × 10⁻¹⁶ Ω m² along a, 38.6 along c and 119 along b, with a harmonic mean of 36.5."]}, "run_times": {"this_property": ["r²SCAN+rVV10 single point with band energies, 7 runs (14 atoms, 225 k-points): from 12 s (bands at 54 k-points) to 60 s (bands at 700 k-points) on 16 vCPUs (AMD EPYC), summing to 4.0 min.", "BoltzTraP2, band interpolation and Boltzmann transport, 4 runs (14 atoms, 9 bands): from 2 s (54 irreducible k-points) to 5 s (700 irreducible k-points) on 4 vCPUs (Intel Xeon), summing to 13 s.", "Together these used 66 vCPU-minutes."]}}